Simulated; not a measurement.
{"formula": "C20H18B2N2O12", "space_group": "P-1", "property": "relaxed structure and formation energy", "method": {"name": "r²SCAN+rVV10", "program": "dft", "known_error": "On molecular and organic crystals with hydrogen in our tests, none with a Hubbard U, it put 14 formation energies 0.1 eV per atom below their measured enthalpies, and made volumes 5% too small, on average. Its competing phases and elements may have used any of our builds. Put on one zero, their energies agreed within 0.13 meV per atom in nine of ten, but about one magnetic run in fifty ended in another state."}, "notes": ["The hull is built from a list of measured and predicted phases of these elements, in the same method. Most of those were relaxed by a learned potential and then loosely by DFT, which in a few left the potential's cell as it was.", "The formation energy leaves out zero-point energy, which matters with so much hydrogen, and in our tests those of compounds rich in N–H bonds lay 0.06 to 0.19 eV per atom below their measured enthalpies.", "The cohesive energy is relative to free atoms, and not to free molecules.", "An organic compound can lie far above the hull and still keep, since its bonds change only over high barriers.", "The groups are judged by their atoms' distances, and leave out bonds to metals.", "A label such as C1 counts that element's sites, in the structure's order.", "The formation energy is relative to graphite, H₂ molecules, α-rhombohedral B, O₂ molecules and N₂ molecules.", "Our list of phases has no other structure of this formula, so none was compared.", "In a crystal of molecules, the gap in r²SCAN+rVV10 was typically 35 to 45% narrower than by G₀W₀ in our tests."], "values": {"formation_energy_eV_per_atom": -0.592, "energy_above_hull_meV_per_atom": 205, "cohesive_energy_eV_per_atom": 5.27, "band_gap_eV": 3.16, "gap_is_direct": true, "least_direct_gap_eV": 3.16, "density_g_per_cm3": 1.68, "volume_Å3_per_atom": 9.13, "magnetic_order": "none", "covalent_groups_of_non_metals_per_formula_unit": {"C10H4O8": 1, "C5H7BNO2": 2}, "dimensions_of_bonding": 0, "is_polar": false, "nearest_neighbours_Å": {"H–O": 0.98, "H–N": 1.05, "C–H": 1.08, "C–O": 1.24, "B–O": 1.36, "C–C": 1.38}, "neighbours": {"C1 and C6": "3 C at 1.39 to 1.52 Å", "C2": "2 C at 1.39 and 1.40 Å (117° apart) and 1 B at 1.58 Å", "C3 and C8": "2 O at 1.24 to 1.29 Å (120 to 123° apart) and 1 C at 1.51 to 1.52 Å", "C4 and C10": "1 H at 1.08 Å, 1 N at 1.34 Å and 1 C at 1.38 to 1.39 Å (N–C–C 120 to 121°)", "C5, C7 and C9": "1 H at 1.08 Å and 2 C at 1.38 to 1.40 Å (C–C–C 119 to 125°)", "H1, H2, H5, H8 and H9": "1 C at 1.08 Å", "H3": "1 N at 1.05 Å, facing 1 O at 1.73 Å (N–H···O 177°)", "H4": "2 O at 1.11 and 1.26 Å (178° apart)", "H6 and H7": "1 O at 0.98 to 0.99 Å, facing 1 O at 1.69 Å (O–H···O 176 to 177°)", "B": "2 O at 1.36 Å (125° apart) and 1 C at 1.58 Å", "O1": "1 H at 1.11 Å and 1 C at 1.29 Å", "O2 and O4": "1 H at 0.98 to 0.99 Å and 1 B at 1.36 Å", "O3 and O6": "1 C at 1.24 Å", "O5": "1 H at 1.26 Å and 1 C at 1.28 Å", "N": "1 H at 1.05 Å and 2 C at 1.34 Å (C–N–C 122°)"}, "lowest_mixture_of_other_formulas": [{"formula": "C", "share_of_atoms": 0.343}, {"formula": "NH4HCO3", "space_group": "Pccn", "share_of_atoms": 0.278, "formation_energy_eV_per_atom": -0.965, "structure_is_from": "the Materials Project"}, {"formula": "H2O", "space_group": "R-3", "share_of_atoms": 0.194, "formation_energy_eV_per_atom": -1.067, "structure_is_from": "the Materials Project"}, {"formula": "NH4B3O5", "space_group": "C2/c", "share_of_atoms": 0.12, "formation_energy_eV_per_atom": -1.793, "structure_is_from": "the Materials Project"}, {"formula": "H3BO3", "space_group": "P3_2", "share_of_atoms": 0.065, "formation_energy_eV_per_atom": -1.633, "structure_is_from": "the Materials Project"}], "energy_above_that_mixture_meV_per_atom": 205}, "structure": {"cell": {"a": 6.246, "b": 8.883, "c": 9.462, "alpha": 82.11, "beta": 71.45, "gamma": 88.92}, "sites": [["C", "2i", 0.0066, 0.0622, 0.1293], ["C", "2i", 0.029, 0.381, 0.7186], ["C", "2i", 0.0355, 0.1048, 0.2718], ["C", "2i", 0.0353, 0.3005, 0.6018], ["C", "2i", 0.1635, 0.959, 0.0621], ["C", "2i", 0.1633, 0.8937, 0.9365], ["C", "2i", 0.2002, 0.3551, 0.7839], ["C", "2i", 0.3464, 0.7786, 0.8919], ["C", "2i", 0.369, 0.2525, 0.7324], ["C", "2i", 0.3655, 0.1773, 0.6153], ["H", "2i", 0.0888, 0.6883, 0.4564], ["H", "2i", 0.1995, 0.4156, 0.876], ["H", "2i", 0.1989, 0.1462, 0.4634], ["H", "2i", 0.244, 0.7757, 0.6986], ["H", "2i", 0.2935, 0.9258, 0.1119], ["H", "2i", 0.3138, 0.3678, 0.0816], ["H", "2i", 0.4285, 0.4115, 0.2792], ["H", "2i", 0.5012, 0.2319, 0.783], ["H", "2i", 0.4926, 0.0975, 0.5685], ["B", "2i", 0.1673, 0.5045, 0.2292], ["O", "2i", 0.1214, 0.8214, 0.6414], ["O", "2i", 0.1779, 0.4304, 0.1111], ["O", "2i", 0.202, 0.062, 0.3086], ["O", "2i", 0.3104, 0.4858, 0.312], ["O", "2i", 0.3792, 0.725, 0.7676], ["O", "2i", 0.4579, 0.7403, 0.9775], ["N", "2i", 0.1993, 0.2024, 0.5537]], "relaxed_in": "r²SCAN+rVV10", "before_relaxation": {"source": "a measured one from the Crystallography Open Database", "space_group": "P-1", "cell": {"a": 6.283, "b": 9.068, "c": 9.413, "alpha": 83.43, "beta": 71.68, "gamma": 87.85}, "sites": [["C", "2i", 0.0038, 0.0613, 0.1303], ["C", "2i", 0.022, 0.3796, 0.7196], ["C", "2i", 0.0321, 0.1049, 0.2737], ["C", "2i", 0.0324, 0.2994, 0.6017], ["C", "2i", 0.1599, 0.9581, 0.0633], ["C", "2i", 0.1612, 0.8944, 0.9364], ["C", "2i", 0.1873, 0.3542, 0.7865], ["C", "2i", 0.3444, 0.7799, 0.892], ["C", "2i", 0.3562, 0.2529, 0.7364], ["C", "2i", 0.3572, 0.1785, 0.6187], ["H", "2i", 0.0797, 0.6865, 0.4468], ["H", "2i", 0.1853, 0.4072, 0.8684], ["H", "2i", 0.195, 0.1584, 0.4816], ["H", "2i", 0.252, 0.776, 0.699], ["H", "2i", 0.2739, 0.9291, 0.1074], ["H", "2i", 0.303, 0.381, 0.093], ["H", "2i", 0.418, 0.428, 0.288], ["H", "2i", 0.4697, 0.2354, 0.7833], ["H", "2i", 0.473, 0.1091, 0.5821], ["B", "2i", 0.1741, 0.506, 0.2302], ["O", "2i", 0.1241, 0.8218, 0.6405], ["O", "2i", 0.1843, 0.4318, 0.113], ["O", "2i", 0.1972, 0.0644, 0.3084], ["O", "2i", 0.3133, 0.4895, 0.3133], ["O", "2i", 0.3793, 0.7267, 0.7666], ["O", "2i", 0.4525, 0.7421, 0.9768], ["N", "2i", 0.1968, 0.2027, 0.5549]]}}, "measured": ["Measured at 100 K: a = 6.283 Å, b = 9.068 Å, c = 9.413 Å, α = 83.43°, β = 71.68° and γ = 87.85° (Campos et al., CrystEngComm, 2017; COD 7228386). The relaxed volume is 2.6% smaller. In the measured cell, the relaxed fractional coordinates put every atom but H within 0.08 Å of its measured place, and every H within 0.21 Å. A measured place of H is often rough, above all where it was found with X-rays, which hardly see H and put it too near the atom that it is bonded to."], "notes_on_the_results": {"notes": ["DFT reaches this structure both by itself and after a learned potential has taken the relaxation's first steps. No distortion of lower symmetry was looked for, except any that an order of spins or orbitals brings, so the crystal may be unstable against one.", "The strongest bonds, judged by their lengths, form separate C₁₀H₄O₈ and C₅H₇BO₂N groups, and the shortest contact between those is H–O at 1.69 Å. Between atoms other than H it is O–O at 2.67 Å.", "No moments survive from a start with parallel spins.", "The band gap is direct, at the zone-boundary point k = (0.5, 0.5, 0.5). The valence bands are as high at the zone-boundary point k = (0.5, 0, 0), to within 0.01 eV. Here k is in the reciprocal axes of the conventional cell."]}, "run_times": {"relaxation_and_ground_state": ["The learned potential PET-MAD, first guess at the structure, which DFT may not use (54 atoms): 56 s on 4 vCPUs (AMD EPYC).", "r²SCAN+rVV10 single point, 2 runs (54 atoms, 24 k-points, spin-polarised): 15 to 18 s each on 16 vCPUs (AMD EPYC).", "r²SCAN+rVV10 relaxation, 5 runs (54 atoms): from 8 s (24 k-points, 2 steps) to 25 s (24 k-points, 14 steps) on 16 vCPUs (AMD EPYC), summing to 87 s.", "r²SCAN+rVV10 single point with band energies, 3 runs (54 atoms, 24 k-points): from 11 s (bands at 30 k-points) to 22 s (bands at 86 k-points) on 16 vCPUs (AMD EPYC), summing to 46 s.", "Together these used 48 vCPU-minutes."]}}